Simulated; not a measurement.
{"material": "perovskite BaTiO₃ with 2 Y for Ba and 2 Al for Ti in 8 formula units, with its cations in a quasi-random order, stress-free", "wanted": "its permittivity, soft modes and gap, as a capacitor's dielectric", "series": ["perovskite ATiO₃ with 2 Y for A and 2 Al for Ti in 8 formula units, with its cations in a quasi-random order, stress-free: A changes", "perovskite BaTiO₃ with 2 M for Ba and 2 Al for Ti in 8 formula units, with its cations in a quasi-random order, stress-free: M changes", "perovskite BaTiO₃ with n times 1 Y for Ba and 1 Al for Ti, with its cations in a quasi-random order, stress-free: the share changes"], "method": "Plane-wave PAW DFT in VASP 6.6.1 (a patched build, r10), at 0 K and without spin, in a neutral periodic cell, Ba₆Y₂Ti₆Al₂O₂₄. It has a cutoff of 600 eV, mostly the GW potentials, a correction for Pulay stress, and 8 k-points, moved a quarter of a step off Γ. Its cations' order is the one in that cell whose pair correlations are nearest to a random alloy's. The learned potential PET-MAD searched for distortions from 34 shaken starts, and PBEsol relaxed its lowest 2 minima and went on from the lowest. As the cell repeats, its added Y and Al atoms form endless rows of sites under 4 Å apart. Each functional relaxed the atoms and the lattice itself, and went on downhill wherever a vibration at Γ was unstable, alone or with a strain, whose stiffness was taken from the learned potential. So only distortions with this cell's period were tried. Force constants are by central differences: along all 117 directions in PBEsol, and along the soft and polar ones (14 in r²SCAN+rVV10 and 14 in the LDA) in the others, with PBEsol's between the rest. Optical permittivities and Born charges are by perturbation theory, which VASP doesn't have for meta-GGAs. So each permittivity that is labelled r²SCAN+rVV10 has that functional's structure and forces, but PBEsol's optical part and Born charges on that structure. For fields of 1 MV/cm, the atoms are relaxed at fixed strain under the field's forces on their zero-field Born charges, with the symmetry that the field leaves. Gaps are on a finer mesh through Γ. A hybrid's is for the r²SCAN+rVV10 structure, as PBEsol's gap there plus the hybrid's change from it on a coarse mesh. The dielectric-dependent hybrid is PBE0 with its share of exact exchange set to 1 over PBEsol's mean optical permittivity there.", "definitions": "Permittivities are relative and at fixed strain, for one domain with classical ions at 0 K, and have no part from moving walls, hopping defects or carriers. a, b and c are the conventional axes of the ideal perovskite structure, as this cell deforms them. Where it shears them, values along a, b and c are along the three perpendicular directions that lie nearest to them. A mean is a third of the trace. A numerical range is for every force constant being 0.1 eV/Å² stiffer or softer, and a permittivity is given as over a value where a direction that carries a dipole is too flat to resolve. The permittivity between two fields is the change in electric displacement over the change in field, each applied to the relaxed cell. An axis's soft mode is the lowest transverse vibration that gives at least a tenth of the ions' permittivity along it, or else the one that gives most. Where several give about a tenth, a slight change in the forces can change which that is. A negative frequency is an imaginary one. A polar distortion is one that allows a polarisation which the ions on their ideal sites wouldn't, and may be only a dopant's off-centring. Shifts are from the nearest ideal sites, less the anions' mean shift. Their polarisation has no part from the electrons, and includes that of the atoms that move around a dopant or vacancy, which isn't ferroelectricity. Space groups hold within 0.012 Å, and coordinations are Hoppe's effective ones. A cell's framework is the bonds of the cations on Ti's sites, up to 1.3 times each one's mean length. The cell counts as its phase while it keeps most of the ideal framework's bonds, gains few others, and keeps roughly its shape, so it may be tilted, distorted, or rebuilt around a dopant.", "known_errors": ["Against measurements, where the first method is judged by marks that were set beforehand. In these checks alone, a cell with any polar distortion counts as having a 1/ε of 0, since none of the measured crystals is ferroelectric.", "1/ε of titanates and KTaO₃ at room temperature, in r²SCAN+rVV10, PBEsol and the LDA: 5 values are off by a mean 46%, 61% and 32%, or with signs −43%, −61% and −12% (mark 20%). That misses. Scored again afterwards, with each polar cell's own permittivity: 5 values are off by a mean 36%, 42% and 32%, or with signs −33%, −41% and −12%.", "1/ε of rutile, titanates and BaZrO₃ under 50 K, in r²SCAN+rVV10, PBEsol and the LDA: 6 values are off by a mean 32%, 49% and 31%, or with signs −27%, −49% and −2.7% (mark 20%). That misses.", "1/ε between undoped oxides or their axes, in r²SCAN+rVV10, PBEsol and the LDA: 20 changes are off by 23%, 24% and 26% of their mean size (mark 50%); the sign is right in 20, 20 and 20 of 20 (mark 80%). That passes. Scored again afterwards, with each polar cell's own permittivity: 20 changes are off by 24%, 26% and 26% of their mean size; the sign is right in 20, 19 and 20 of 20.", "1/ε with doping or alloying, in rutile, perovskites and MgO, where Al in rutile has only a sign, in r²SCAN+rVV10, PBEsol and the LDA: 7 changes are off by 132%, 122% and 136% of their mean size (mark 50%); the sign is right in 8, 5 and 7 of 10 (mark 80%). That misses. Scored again afterwards, with each polar cell's own permittivity: 7 changes are off by 62%, 72% and 63% of their mean size; the sign is right in 8, 6 and 7 of 10.", "Whether a crystal, alloy or strained film is ferroelectric when cold, in r²SCAN+rVV10, PBEsol and the LDA: it's right in 17, 15 and 17 of 19 (mark 80%). That passes.", "SrTiO₃'s permittivity between ±1 MV/cm at room temperature, from a fit that is probably extrapolated, and which of two directions in rutile a field lowers more, in r²SCAN+rVV10, PBEsol and the LDA: 1 value is off by 39%, 54% and 17%, or with signs 39%, 54% and 17% (mark 30%); the sign is right in 1, 1 and 1 of 1 (mark 100%). That misses.", "Undoped oxides' soft modes at room temperature, in r²SCAN+rVV10, PBEsol and the LDA: 11 values are off by a mean 17%, 27% and 15%, or with signs −14%, −27% and −9% (mark 15%). That misses.", "Undoped oxides' lattice constants at room temperature, in r²SCAN+rVV10, PBEsol and the LDA: 12 values are off by a mean 0.2%, 0.3% and 1.2%, or with signs −0.2%, −0.3% and −1.2% (mark 0.5%). That passes.", "Undoped oxides' optical permittivity, which for the first method is PBEsol's on its structure, in r²SCAN+rVV10, PBEsol and the LDA: 7 values are off by a mean 15%, 16% and 15%, or with signs 15%, 16% and 15% (mark 10%). That misses.", "Undoped oxides' gaps, mostly optical ones, in HSE06, the dielectric-dependent hybrid, r²SCAN+rVV10, PBEsol and the LDA: 18 values are off by a mean 8%, 6%, 29%, 42% and 40%, or with signs −2.6%, 3.0%, −29%, −42% and −40% (mark 10%); 11 changes are off by 38%, 20%, 38%, 48% and 43% of their mean size (mark 50%); the sign is right in 10, 11, 10, 9 and 10 of 11 (mark 80%). That passes.", "A ferroelectric cell's permittivity is that of one frozen domain. So a dopant or strain that makes it more polar can lower it here, and yet raise it at room temperature, by bringing the Curie point nearer. No such permittivity has a check against measurements.", "A finer k-mesh moved a soft mode's force constant by up to 0.1 eV/Å² in rutile, anatase and SrTiO₃, which is about 3% of a permittivity of 100, and 30% of one of 1,000. Equivalent axes can differ by as much. Four cases were repeated whole on finer meshes, which moved their gaps by under 1%.", "In the first 63 repeats in Quantum ESPRESSO, with other potentials, PBEsol's 1/ε differed by a median 3%. Soft crystals differed more: KTaO₃'s permittivity was about 330 here and 2,500 there, and BaO's 109 and 75.", "A doped cell is one arrangement, and not an average over them. So the arrangement, and the cell's shape, can decide the sign of a change, and of a trend with the share.", "The learned potential slightly favours polar forms. Of the first 135 cells that were searched again from another seed, two ended lower, by 1 and 4 meV per formula unit. "], "doubts": ["Some of these results are doubtful; see the notes after them."], "static_permittivity_along_a_b_c": {"r²SCAN+rVV10": [42.9, 93.6, 93.6], "PBEsol": [33.6, 85.8, 85.8], "LDA": [42.5, 96.4, 96.4]}, "mean_static_permittivity": {"r²SCAN+rVV10": 76.7, "PBEsol": 68.4, "LDA": 78.4}, "principal_static_permittivities": {"r²SCAN+rVV10": [33.5, 95.4, 101], "PBEsol": [30.6, 85.2, 89.4], "LDA": [37.0, 96.8, 101]}, "optical_permittivity_along_a_b_c": {"PBEsol on the r²SCAN+rVV10 structure": [5.53, 5.79, 5.79], "PBEsol": [5.45, 5.75, 5.75], "LDA": [5.61, 5.83, 5.83]}, "along c (the most polarisable axis in PBEsol)": {"static_permittivity's_numerical_range": {"r²SCAN+rVV10": [89.1, 98.8], "PBEsol": [82.2, 89.9], "LDA": [88.8, 121]}, "permittivity_between_fields_of_±1_MV_per_cm": {"r²SCAN+rVV10": 90.5, "PBEsol": 80.4, "LDA": 90.1}, "polarisation_gained_in_each_field_uC_per_cm2": {"r²SCAN+rVV10": [8.98, 6.88], "PBEsol": [7.39, 6.67], "LDA": [8.12, 7.67]}, "energy_stored_in_each_field_J_per_cm3": {"r²SCAN+rVV10": [4.44, 3.25], "PBEsol": [3.61, 3.19], "LDA": [3.91, 3.73]}}, "soft_mode_along_a_b_c_per_cm": {"r²SCAN+rVV10": [77, 77, 77], "PBEsol": [90, 101, 101], "LDA": [79, 79, 79]}, "its_share_of_the_ions'_permittivity": {"r²SCAN+rVV10": [0.31, 0.16, 0.16], "PBEsol": [0.13, 0.17, 0.17], "LDA": [0.19, 0.11, 0.11]}, "the_cell's_lowest_and_highest_optical_vibration_per_cm": {"PBEsol": [-21, 803]}, "gap_eV": {"r²SCAN+rVV10": 2.56, "PBEsol": 2.2, "LDA": 2.15, "HSE06": 3.72, "dielectric-dependent hybrid": 3.78}, "dielectric-dependent_hybrid's_share_of_exact_exchange": 0.175, "space_group": {"r²SCAN+rVV10": "Cm, with a polar distortion", "PBEsol": "Cm, with a polar distortion", "LDA": "Cm, with a polar distortion"}, "a_b_c_A": {"r²SCAN+rVV10": [3.984, 3.908, 3.908], "PBEsol": [3.992, 3.896, 3.896], "LDA": [3.929, 3.869, 3.869]}, "angles_deg": {"r²SCAN+rVV10": [90.1, 89.7, 90.3], "PBEsol": [90.1, 89.7, 90.3], "LDA": [90.1, 89.8, 90.2]}, "volume_per_formula_unit_A3": {"r²SCAN+rVV10": 60.85, "PBEsol": 60.6, "LDA": 58.81}, "mean_polar_shift_of_Ti_along_a_b_c_A": {"r²SCAN+rVV10": [-0.131, 0.025, -0.025], "PBEsol": [-0.147, 0.014, -0.014], "LDA": [-0.115, 0.015, -0.015]}, "polarisation_of_the_ions'_shifts_by_formal_charges_uC_per_cm2": {"r²SCAN+rVV10": 24.5, "PBEsol": 27.7, "LDA": 23.1}, "mean_angle_at_the_anions_that_join_octahedra_deg": {"r²SCAN+rVV10": 172.3, "PBEsol": 171.8, "LDA": 172.0}, "saddles_that_it_left": {"LDA": ["Cm, with a vibration of 25i per cm, for a gain of 0.25 meV per formula unit"]}, "what_explains_them_in_r²SCAN+rVV10": {"by_element": {"Y": {"mean_bond_A": 2.477, "shortest_bond_A": 2.322, "coordination": 7.6, "largest_shift_A": 0.47, "mean_PBEsol_born_charge_along_a_b_c_e": [3.93, 3.98, 3.98]}, "Ba": {"mean_bond_A": 2.806, "shortest_bond_A": 2.729, "coordination": 11.8, "largest_shift_A": 0.09, "mean_PBEsol_born_charge_along_a_b_c_e": [2.84, 2.82, 2.82]}, "Ti": {"mean_bond_A": 1.951, "shortest_bond_A": 1.825, "coordination": 5.6, "largest_shift_A": 0.15, "mean_PBEsol_born_charge_along_a_b_c_e": [6.01, 6.35, 6.35]}, "Al": {"mean_bond_A": 1.957, "shortest_bond_A": 1.928, "coordination": 5.9, "largest_shift_A": 0.1, "mean_PBEsol_born_charge_along_a_b_c_e": [3.1, 3.92, 3.92]}, "O": {"largest_shift_A": 0.17, "mean_PBEsol_born_charge_along_a_b_c_e": [-2.8, -2.95, -2.95]}}, "framework's_bonds": {"ideal": 48, "lost": 0, "new": 0}, "valence_edge": {"over_the_mean_potential_at_the_oxygen_cores_eV": 122.24, "elements'_shares": {"O": 0.98}}, "conduction_edge": {"over_the_mean_potential_at_the_oxygen_cores_eV": 124.81, "elements'_shares": {"Ti": 0.89, "O": 0.07}}}, "changes": {"from": "perovskite BaTiO₃, stress-free", "1000 over the mean static permittivity": {"r²SCAN+rVV10": -7.5, "PBEsol": -3.3, "LDA": 1.6, "methods_agree_on_the_sign": "no"}, "the permittivity between fields of ±1 MV/cm along the most polarisable axis": {"r²SCAN+rVV10": 37.1, "PBEsol": 14.0, "LDA": -168.9, "methods_agree_on_the_sign": "no"}, "the gap, in eV": {"r²SCAN+rVV10": -0.19, "PBEsol": -0.12, "LDA": 0.02, "HSE06": -0.15, "dielectric-dependent hybrid": -0.1, "methods_agree_on_the_sign": "too close to tell"}}, "a_further_search": "A search three times as long as the first, from another seed, ended no more than 0.5 meV per formula unit lower in PBEsol.", "r²SCAN+rVV10_structure": {"cell_A": [[7.969, -0.018, 0.018], [-0.018, 7.816, -0.005], [0.018, -0.005, 7.816]], "fractional_positions": {"Y": "0.9555 0.0190 0.9810; 0.4555 0.0190 0.9810", "Ba": "0.9983 0.0037 0.5035; 0.9983 0.4965 0.9963; 0.9967 0.4955 0.5045; 0.4983 0.0037 0.5035; 0.4983 0.4965 0.9963; 0.4967 0.4955 0.5045", "Ti": "0.2402 0.2491 0.2495; 0.2414 0.7554 0.2446; 0.2402 0.7505 0.7509; 0.7402 0.2491 0.2495; 0.7414 0.7554 0.2446; 0.7402 0.7505 0.7509", "Al": "0.2442 0.2478 0.7522; 0.7442 0.2478 0.7522", "O": "0.2565 0.2345 0.9981; 0.0069 0.2360 0.2356; 0.2685 0.9987 0.2385; 0.2492 0.2469 0.5010; 0.0012 0.2334 0.7666; 0.2565 0.0019 0.7655; 0.2685 0.7615 0.0013; 0.0124 0.7561 0.2439; 0.2546 0.4972 0.2470; 0.2546 0.7530 0.5028; 0.0069 0.7644 0.7640; 0.2492 0.4990 0.7531; 0.7565 0.2345 0.9981; 0.5069 0.2360 0.2356; 0.7685 0.9987 0.2385; 0.7492 0.2469 0.5010; 0.5012 0.2334 0.7666; 0.7565 0.0019 0.7655; 0.7685 0.7615 0.0013; 0.5124 0.7561 0.2439; 0.7546 0.4972 0.2470; 0.7546 0.7530 0.5028; 0.5069 0.7644 0.7640; 0.7492 0.4990 0.7531"}}, "notes_on_the_results": {"doubts": ["In r²SCAN+rVV10, PBEsol and the LDA the cell is polar, so its permittivity may be a frozen ferroelectric's, and far from that at room temperature.", "In PBEsol a vibration is so flat that the space group, and the directions of any tilts or polarisation, aren't settled."]}, "run_times": ["a search with the learned potential PET-MAD, 4 runs (20 to 40 atoms): 81 to 430 s each on 16 vCPUs (AMD EPYC, Intel Xeon).", "PBEsol relaxation in VASP, 5 runs (40 atoms): 325 to 513 s each on 32 vCPUs (AMD EPYC, Intel Xeon).", "PBEsol forces on displaced atoms in VASP, 4 runs (40 atoms): 1,585 to 2,459 s each on 32 vCPUs (AMD EPYC).", "r²SCAN+rVV10 relaxation in VASP, 2 runs (40 atoms): 779 to 1,542 s each on 32 vCPUs (AMD EPYC).", "PBEsol permittivity and Born charges by perturbation theory in VASP, 2 runs (40 atoms): 1,387 to 1,535 s each on 32 vCPUs (AMD EPYC).", "r²SCAN+rVV10 forces on displaced atoms in VASP, 3 runs (40 atoms): 776 to 1,213 s each on 32 vCPUs (AMD EPYC).", "r²SCAN+rVV10 relaxation under constant forces in VASP, 2 runs (40 atoms): 1,666 to 1,738 s each on 32 vCPUs (AMD EPYC).", "r²SCAN+rVV10 levels on a fine mesh in VASP (40 atoms): 836 s on 32 vCPUs (AMD EPYC).", "PBEsol relaxation under constant forces in VASP, 2 runs (40 atoms): 257 to 815 s each on 32 vCPUs (AMD EPYC, Intel Xeon).", "PBEsol levels on a fine mesh in VASP, 2 runs (40 atoms): 494 to 717 s each on 32 vCPUs (AMD EPYC).", "LDA relaxation in VASP, 2 runs (40 atoms): 468 to 762 s each on 32 vCPUs (AMD EPYC).", "LDA forces on displaced atoms in VASP, 3 runs (40 atoms): 360 to 1,342 s each on 32 vCPUs (AMD EPYC).", "LDA permittivity and Born charges by perturbation theory in VASP (40 atoms): 1,880 s on 32 vCPUs (AMD EPYC).", "LDA relaxation under constant forces in VASP, 2 runs (40 atoms): 306 to 479 s each on 32 vCPUs (Intel Xeon).", "LDA levels on a fine mesh in VASP (40 atoms): 497 s on 32 vCPUs (AMD EPYC).", "HSE06 single point in VASP, 3 runs (20 to 40 atoms): 238 to 1,096 s each on 32 vCPUs (AMD EPYC).", "dielectric-dependent hybrid single point in VASP (40 atoms): 1,009 s on 32 vCPUs (Intel Xeon).", "PBEsol relaxation in VASP, 6 runs (20 atoms): 72 to 265 s each on 16 vCPUs (AMD EPYC, Intel Xeon).", "PBEsol forces on displaced atoms in VASP, 4 runs (20 atoms): 243 to 845 s each on 16 vCPUs (AMD EPYC, Intel Xeon).", "r²SCAN+rVV10 relaxation in VASP, 2 runs (20 atoms): 420 to 628 s each on 16 vCPUs (AMD EPYC).", "PBEsol permittivity and Born charges by perturbation theory in VASP, 2 runs (20 atoms): 324 to 1,120 s each on 16 vCPUs (AMD EPYC, Intel Xeon).", "r²SCAN+rVV10 forces on displaced atoms in VASP, 4 runs (20 atoms): 353 to 859 s each on 16 vCPUs (AMD EPYC, Intel Xeon).", "LDA relaxation in VASP, 2 runs (20 atoms): 111 to 174 s each on 16 vCPUs (AMD EPYC, Intel Xeon).", "LDA forces on displaced atoms in VASP, 2 runs (20 atoms): 150 to 547 s each on 16 vCPUs (AMD EPYC, Intel Xeon).", "PBEsol levels on a fine mesh in VASP, 2 runs (20 atoms): 95 to 291 s each on 16 vCPUs (AMD EPYC)."]}